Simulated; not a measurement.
{"formula": "GeTe", "space_group": "Pnma", "property": "band gap's change with temperature", "method": {"name": "the non-adiabatic theory of Allen, Heine and Cardona, with r²SCAN's electrons and harmonic phonons from displaced atoms in a supercell", "program": "VASP 6.6.1, with our DFT code for the Born charges and the electronic permittivity; UPET 0.3.1 for the learned potentials; phonopy 4.13.0 to test the phonons; and our own scripts for the force constants, the longest polar waves and Fröhlich's estimate", "known_error": "In our tests on tetrahedral group IV, III–V and II–VI semiconductors, 12 slopes near 300 K were typically 12% off measurement, mostly too gentle, and 15 zero-point shifts 40% off (most against the values in Miglio et al., arXiv:2011.12765), mostly too large in size, but other crystals may err far more: in LiH the method missed nearly all of the gap's measured fall from 0 to 300 K."}, "notes": ["Each shift, and each change of the cell, is from the static crystal, whose atoms are at rest. A band edge's shift is positive upward in energy. The edges' wave vectors are the ground state's, and a real or warm crystal may order its valleys otherwise. Excitons, spin–orbit coupling and the phonons' anharmonicity are left out.", "Any expansion would have been doubtful here, as the learned potential that gives it has no dispersion, which layers, chains and molecules need.", "The phonons were calculated in one supercell, of 72 atoms and with one wave vector for its electrons, and interpolated to a mesh of 6×18×16, with a correction for longer polar waves.", "With Te, spin–orbit coupling can change an edge and its shift.", "The vibrations are calculated without rVV10, in the cell that was relaxed with it.", "In our tests on layered HfS₂ and MoSe₂, the gap's fall from 0 to 300 K at a fixed lattice was a fifth and a half of the measured one (PMC9502516 and PMC8978178), and the expansion made both misses larger.", "Fröhlich's binding, αħω, is what the field of the polar phonons alone would give a carrier at its band edge, and is only for comparison. Its mass is the square of the mean of √m over directions and over the edge's bands, a polar phonon's energy from the edge.", "A band edge's k is in the reciprocal vectors of the cell that is given."], "caution": "Some of these results are doubtful; see the notes after them.", "structure": {"cell": {"a": 11.815, "b": 4.14, "c": 4.635}, "sites": [["Ge", "4c", 0.1299, 0.25, 0.0945], ["Te", "4c", 0.358, 0.25, 0.9925]], "relaxed_in": "r²SCAN+rVV10", "starting_structure": "a calculated one from the Materials Project"}, "values": {"slope_at_300_K_meV_per_K": null, "zero_point_shift_meV": null, "shift_at_300_K_meV": null, "change_from_0_to_300_K_meV": null, "band_gap_at_300_K_in_r²SCAN+rVV10_eV": null, "by_vibrations_at_a_fixed_lattice": {"slope_at_300_K_meV_per_K": 0.02, "zero_point_shift_meV": -16, "shift_at_300_K_meV": -4}, "valence_edge_at_a_fixed_lattice": {"at": "a point near k = (0, 0, 0.38)", "slope_at_300_K_meV_per_K": 0.01, "zero_point_shift_meV": 4, "shift_at_300_K_meV": 6}, "conduction_edge_at_a_fixed_lattice": {"at": "a point near k = (0, 0, 0.12)", "slope_at_300_K_meV_per_K": 0.03, "zero_point_shift_meV": -12, "shift_at_300_K_meV": 2}, "frohlich_coupling": {"hole": 0.18, "electron": 0.19}, "frohlich_binding_meV": {"hole": 4, "electron": 4}, "frohlich_mass_m_e": {"hole": 0.27, "electron": 0.33}, "mean_electronic_permittivity": 17.8, "mean_static_permittivity": 23.6, "mean_polar_phonon_meV": 21, "mean_phonon_meV": 14, "rms_displacement_along_one_axis_pm": {"Ge": {"0 K": 5.1, "300 K": 14.0}, "Te": {"0 K": 4.3, "300 K": 13.0}}}, "measured": ["Measured on GeTe (R3m): electronic permittivity 36 (295 K)."], "ground_state": {"method": "r²SCAN+rVV10", "program": "our DFT code", "energy_above_hull_meV_per_atom": 57, "band_gap_eV": 0.3, "band_gap_with_spin_orbit_eV": 0.26, "magnetic_order": "none"}, "notes_on_the_results": {"notes": ["The crystal distorts, or has imaginary modes at rest or under a slight strain, in the learned potential PET-OMAD, which relaxes the structure in place of DFT.", "The thermal expansion is left out, since in the learned potential PET-MAD, which relaxes the structure in place of DFT, the crystal doesn't keep its structure as it relaxes.", "Without the expansion there are no totals, and the values at a fixed lattice aren't those of a real crystal.", "Halving that mesh moves the shifts at 0 and 300 K by 9 and 9 meV, and the slope by 0.00 meV/K.", "The gap is narrower than any on which the supercell's one wave vector has been tested, so that may screen the vibrations wrongly.", "In VASP's runs for the vibrations, the gap between the wave vectors of the ground state's edges is 0.34 eV before any shift.", "The modes that slide and bend the layers are therefore rough, and so is the slope, which they feed.", "The gap's slope is positive here, in all or at a fixed lattice, and we haven't shown that this method gets any gap's widening right. Such a slope can hang on soft vibrations, which depend on the functional.", "The remaining notes are on the crystal's structure and ground state.", "Started from a learned potential's guess instead, DFT relaxes the crystal into another form, with space group Pnma and 26.71 Å³ per atom, which is 15 meV per atom lower.", "The crystal lies 57 meV per atom above another structure of this formula, one from Alexandria in space group R-3m.", "Another structure of this formula, one from the Materials Project in space group R3m, lies 32 meV per atom below the crystal.", "In r²SCAN+rVV10, a gap as narrow as this crystal's is often half the real one, or less."]}, "run_times": {"this_property": ["Our DFT code, r²SCAN single point (8 atoms, 168 k-points): 14 s on 4 vCPUs (AMD EPYC).", "Our DFT code, r²SCAN DFPT permittivity and Born charges with their ground state (8 atoms, 168 k-points, further k-points of its own for the field's response): 88 s on 16 vCPUs (AMD EPYC).", "The learned potential PET-OMAD, relaxation and elastic constants (8 atoms): 14 s on 4 vCPUs (AMD EPYC).", "The learned potential PET-MAD, relaxation (8 atoms): 14 s on 4 vCPUs (AMD EPYC).", "Our DFT code, r²SCAN+rVV10 single point with band energies, 2 runs (8 atoms, 100 k-points, bands at 1 k-point): 7 to 8 s each on 4 vCPUs (AMD EPYC)."]}}